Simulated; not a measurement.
{"formula": "K2LiHoCl6", "space_group": "P2_1/c", "property": "effective masses", "method": {"name": "r²SCAN+rVV10 without spin–orbit coupling or phonons, as the bare bands' conductivity masses, averaged over each edge's carriers at 300 K", "program": "Our DFT code and BoltzTraP2 26.3.1"}, "notes": ["A carrier's mass is the harmonic mean over directions.", "The distance to the next band is the least at one k-point, among the states within 0.1 eV of the edge.", "Real 4f levels, which are left out, can lie within the gap, and then take the place of a band edge.", "Spin–orbit coupling splits a degenerate valence top, and can make the holes' density-of-states mass lighter.", "Coordinates of k are in the reciprocal axes of the conventional cell.", "The remaining notes are on the crystal's structure and ground state.", "Ho is calculated as trivalent, with its 4f electrons held in the core, so their moment and levels are left out. Its PAW file is pslibrary's, regenerated with an added f projector that was set by agreement with VASP.", "The gap in r²SCAN+rVV10 is usually too narrow, but the 4f levels that are left out, above all Pr's and Tb's, can really lie inside a wide gap, and make the real one narrower still."], "caution": "Some of these results are doubtful; see the notes after them.", "structure": {"cell": {"a": 7.011, "b": 7.257, "c": 12.199, "beta": 124.69}, "sites": [["K", "4e", 0.2308, 0.0626, 0.7488], ["Li", "2a", 0, 0, 0], ["Ho", "2d", 0.5, 0, 0.5], ["Cl", "4e", 0.1576, 0.2039, 0.4587], ["Cl", "4e", 0.2589, 0.7022, 0.4603], ["Cl", "4e", 0.3259, 0.0137, 0.2462]], "relaxed_in": "r²SCAN+rVV10", "starting_structure": "a calculated one from the Alexandria database"}, "values": {"electron_mass_mₑ": 6.5, "electron_masses_by_direction_mₑ": {"along b": 4.9, "at 15° from the normal to the ab plane": 5.5, "at 15° from a": 13}, "electron_density_of_states_mass_mₑ": 7.6, "effective_density_of_conduction_states_at_300_K_per_cm3": 5.2e+20, "conduction_bottom_at": "Γ", "distance_to_the_next_conduction_band_eV": 0.0, "hole_mass_mₑ": 6.1, "hole_masses_by_direction_mₑ": {"at 9° from the normal to the ab plane": 5.0, "at 9° from a": 6.6, "along b": 7.0}, "hole_density_of_states_mass_mₑ": 13, "effective_density_of_valence_states_at_300_K_per_cm3": 1.2e+21, "valence_top_at": "zone-boundary point k = (0.5, 0.5, −0.5)", "distance_to_the_next_valence_band_eV": 0.0}, "ground_state": {"method": "r²SCAN+rVV10", "program": "our DFT code", "energy_above_hull_meV_per_atom": 15, "magnetic_order_without_4f_moments": "none"}, "notes_on_the_results": {"notes": ["The valence band comes within 0.02 eV of its top at Γ too.", "Two bands meet at the valence top, to within 5 meV."], "on_the_method": {"known_error": "We have no test on bands as narrow as its electrons' and holes', whose masses depend strongly on the functional, and whose real carriers often hop as small polarons."}}, "run_times": {"this_property": ["Our DFT code, r²SCAN+rVV10 single point with band energies, 5 runs (20 atoms, 24 k-points): from 8 s (bands at 33 k-points) to 2.0 min (bands at 320 k-points) on 16 vCPUs, summing to 4.3 min.", "Our DFT code, r²SCAN+rVV10 single point with band energies (20 atoms, 24 k-points, bands at 1 k-point): 36 s on 4 vCPUs (Intel Xeon).", "BoltzTraP2, band interpolation and Boltzmann transport (20 atoms, 19 bands, 481 irreducible k-points): 7 s on 4 vCPUs (Intel Xeon).", "Together these used 72 vCPU-minutes."]}}